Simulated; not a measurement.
{"fragment": "cyclo[CH(O)CHCH2CH2CHCH]", "formula": "C6H8O", "face": "Rh(211)", "about": "Part of a network of reactions for the thermal atomic layer deposition of Rh on itself. The slab was cut from the crystal at rev-vdW-DF2's lattice (a = 3.811 Å), and is 8.4 Å thick, with its lowest 50% of atoms held. It has (111) terraces three atoms wide, between (100) steps. In rev-vdW-DF2's tests of this slab with Cl, CO and an adatom, a finer k-mesh than the energies' moved an energy of adsorption by up to 0.02 eV (1.3%), a wider cell (where the site was the same) by 0.006 eV (0.4%), and more held layers by 0.03 eV (1.7%), where the percentages are of those energies' mean size. The clean slab has no moment in rev-vdW-DF2, but r²SCAN+rVV10 has a magnetic state that is 2 meV an atom lower, which isn't used.", "method": "Plane-wave PAW DFT. rev-vdW-DF2 made the structures and vibrations, from starts that learned potentials proposed, and r²SCAN+rVV10, optB88-vdW and RPBE are single points on those structures. optB88-vdW is close kin to rev-vdW-DF2, so their agreement shows little, and RPBE has no dispersion, so it binds large fragments too weakly. A star marks what is adsorbed. Each fragment is alone in its cell on a clean face, where a film that grows is crowded and rough. Energies are electronic, with no zero-point energy unless they say so. The slab is Rh72, with its lowest 36 atoms held, in a cell of 1.07 nm² by 25 Å, with a dipole correction. Its k-mesh is 2×2 shifted for structures and 3×3 for energies, which are extrapolated from a Gaussian smearing of 0.2 eV. Each energy had a search for lower electronic states. rev-vdW-DF2's also tested for a magnet, and the other methods have spin only where it found one. Free molecules and solids were relaxed in rev-vdW-DF2 too, in cells and meshes of their own, and each method has one cutoff for them and the slab. Atoms count as bonded within 1.22 times the sum of their covalent radii plus 0.1 Å, and hollows of different stacking aren't told apart. Wavenumbers are with the slab held still, so by the reduced mass the stretch of a bond to one of its atoms is too low, by up to about half where that atom is much the lighter.", "search": "The learned potential PET-MAD relaxed 112 starts, which were made by docking it at random sites. It then tried 96 changes to the lowest. Another learned potential relaxed 144 more starts. DFT relaxed 5 of the proposed structures.", "known_errors": ["Against 9 binding energies of H, O and small molecules on Ru, Rh and Ir, derived from measurements, the mean absolute error was 0.33 eV (29% of the mean size) in rev-vdW-DF2, 0.49 (43%) in r²SCAN+rVV10, 0.33 (29%) in optB88-vdW and 0.29 (25%) in RPBE. In rev-vdW-DF2, all of them were too strong. RPBE's error is mostly that of NH₃ and two alkanes, which it binds too weakly or not at all. In rev-vdW-DF2, 7 differences between them of over 0.2 eV (0.61 on average) were 25% off, and 100% had the right sign. So rev-vdW-DF2 missed our pass mark (0.2 eV and 25%, with differences under 50% off and 85% right in sign). Trends between faces are barely tested. No measured case had a halogen, a precursor or a large ligand, or was on Mo or a compound.", "A random 75 early fragments were searched again, about three times as hard and from another seed. In rev-vdW-DF2 that found a state over 0.1 eV lower (3% of a mean formation energy) in 6 of them, by at most 0.8 eV. The larger ones among them had had about 50 to 65 starts on PET-MAD, where later ones have 112."], "first_starts_that_became_something_else_on_PET-MAD": {"cyclo[C(O)CHCH2CH2CHCH]* + H*": 18, "[CH]1[CH][CH]2[O][CH]2[CH2][CH2]1*": 4, "[O][CH]1[CH]2[CH][CH2][CH2][CH]12*": 2, "cyclo[CCH(O)CHCHCH2CH2]* + H*": 2, "others": 10}, "formation_energy_eV": {"reaction": "H2O(g) + 6 CH4(g) → cyclo[CH(O)CHCH2CH2CHCH]* + 9 H2(g)", "rev-vdW-DF2": 5.1, "r²SCAN+rVV10": 5.59, "optB88-vdW": 5.06, "RPBE": 7.73, "range": "2.67 eV, 45% of their mean size (0.53 eV without RPBE)", "signs": "agree"}, "in_rev-vdW-DF2": {"bonded": "O to 1 Rh; C to 1 Rh (×3)", "bonds_to_the_slab_Å": {"O1–Rh(s)": [1.94], "C4–Rh(s)": [2.14], "C6–Rh(s)": [2.21], "C14–Rh(s)": [2.13]}, "own_bonds_Å": {"O1–C2": 1.41, "C2–C4": 1.52, "C4–C6": 1.41, "C6–C8": 1.52, "C8–C11": 1.53, "C2–C14": 1.53, "C11–C14": 1.52}, "bader_charge_e": -0.51, "bader_charges_e": {"O1": -0.92, "C2": 0.53, "C4": -0.09, "C6": -0.1, "C8": 0.02, "C11": 0.04, "C14": -0.1}, "work_function_eV": {"clean": 5.15, "with_it": 4.61}, "d_band_centre_of_the_bonded_atoms_when_clean_eV": -1.69, "largest_move_of_a_slab_atom_Å": 0.17, "wavenumbers_cm-1": "84 91 99 208 232 315 364 387 441 445 491 524 630 704 762 783 825 856 898 910 947 992 1023 1029 1060 1108 1115 1167 1211 1243 1256 1280 1293 1320 1393 1411 1435 2548 2774 2863 2908 2911 2932 2934 3033", "poses_and_their_eV_above_it_on_the_structures_mesh": [["O to 1 Rh; C to 1 Rh (×3)", 0.0], ["O to 2 Rh; C to 1 Rh (×3)", 0.03], ["O to 2 Rh; C to 1 Rh (×3)", 0.06], ["O to 3 Rh; C to 1 Rh (×3)", 0.12], ["O to 2 Rh; C to 2 Rh; H to 1 Rh; C to 1 Rh (×2)", 0.36]], "structure_Å": "O1 0.00 0.00 1.89; C2 0.44 -1.27 2.31; H3 0.15 -1.36 3.39; C4 1.95 -1.36 2.19; H5 2.50 -0.51 2.62; C6 2.59 -2.61 2.01; H7 3.65 -2.68 2.31; C8 1.81 -3.91 2.07; H9 2.18 -4.49 2.93; H10 2.08 -4.60 1.21; C11 0.28 -3.74 2.14; H12 -0.21 -4.61 1.67; H13 -0.02 -3.76 3.21; C14 -0.22 -2.44 1.55; H15 -1.32 -2.36 1.65; Rh(s) 0.38 0.36 0.02; Rh(s) 2.47 -1.47 0.12; Rh(s) 0.03 -2.26 -0.56"}, "run_times": ["a search for a fragment's poses with the learned potential PET-MAD (87 atoms): 669 s on 16 vCPUs (AMD EPYC).", "relaxations with a learned potential, and not DFT (87 atoms): 25 s on one shared H100.", "rev-vdW-DF2 relaxation of a slab, 6 runs (72 to 87 atoms): 34 to 155 s each on 16 vCPUs (AMD EPYC, Intel Xeon).", "rev-vdW-DF2 single point on a slab, with a search for lower electronic states, 4 runs (72 to 87 atoms): 25 to 794 s each on 16 vCPUs (AMD EPYC, Intel Xeon).", "r²SCAN+rVV10 single point on a slab, with a search for lower electronic states, 2 runs (72 to 87 atoms): 122 to 475 s each on 16 vCPUs (AMD EPYC, Intel Xeon).", "optB88-vdW single point on a slab, with a search for lower electronic states, 2 runs (72 to 87 atoms): 38 to 184 s each on 16 vCPUs (AMD EPYC, Intel Xeon).", "RPBE single point on a slab, with a search for lower electronic states, 2 runs (72 to 87 atoms): 29 to 56 s each on 16 vCPUs (AMD EPYC).", "rev-vdW-DF2 force constants of an adsorbate by finite differences in the DFT code, 3 runs (87 atoms): 647 to 1,212 s each on 16 vCPUs (AMD EPYC, Intel Xeon)."]}